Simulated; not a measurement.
{"formula": "HgGa2Se2", "space_group": "R-3m", "property": "dielectric response", "method": {"name": "r²SCAN perturbation theory for the field, and r²SCAN+rVV10 finite displacements for the vibrations, at 0 K", "program": "dft", "known_error": "In our tests against measurements, in r²SCAN, electronic permittivities of main-group and closed-shell compounds were typically 4% too high (65 crystals), and static ones under 20 were 4% off (85, mostly measured at room temperature)."}, "notes": ["In our tests on crystals that have gaps under 1.5 eV and no Pb or Bi, the electronic permittivity was up to 40% off.", "The indices and the reflectance, at normal incidence, hold well below the gap and above the vibrations, and the polarisability is by Clausius and Mossotti's relation. A single permittivity is a mean over directions, and the single index and the reflectance follow from the mean electronic permittivity. The principal indices are listed lowest first, and the birefringence is their spread.", "Tensors have x along a and y in the plane of a and b, and a Born tensor is that of the atom at its site's listed position, with a row for each direction of the field.", "The listed frequencies are harmonic, at Γ and transverse, with each degenerate set given once. Stability away from Γ wasn't calculated.", "The values leave out spin–orbit coupling.", "The remaining notes are on the crystal's structure and ground state.", "The gap in r²SCAN+rVV10 is typically 20 to 30% too narrow, by our tests."], "caution": "Some of these results are doubtful; see the notes after them.", "structure": {"cell": {"a": 3.741, "c": 32.622}, "sites": [["Hg", "3a", 0, 0, 0], ["Ga", "6c", 0, 0, 0.4628], ["Se", "6c", 0, 0, 0.2396]], "relaxed_in": "r²SCAN+rVV10", "starting_structure": "a calculated one from the Alexandria database"}, "values": {"static_permittivity": 9.18, "electronic_permittivity": 7.47, "ionic_permittivity": 1.71, "refractive_index": 2.73, "principal_refractive_indices": [2.648, 2.775, 2.775], "birefringence": 0.127, "reflectance_below_the_gap": 0.216, "electronic_polarisability_Å3_per_formula_unit": 21.5, "static_permittivity_tensor": [[10.1, 0, 0], [0, 10.1, 0], [0, 0, 7.4]], "electronic_permittivity_tensor": [[7.7, 0, 0], [0, 7.7, 0], [0, 0, 7.01]], "born_charges_e": [{"site": "Hg", "mean": 0.09, "tensor": [[0.06, 0, 0], [0, 0.06, 0], [0, 0, 0.15]]}, {"site": "Ga", "mean": 1.84, "tensor": [[2.28, 0, 0], [0, 2.28, 0], [0, 0, 0.96]]}, {"site": "Se", "mean": -1.89, "tensor": [[-2.31, 0, 0], [0, -2.31, 0], [0, 0, -1.03]]}], "infrared_active_frequencies_cm-1": [18, 40, 213, 241], "permittivity_that_each_adds": [0.01, 0.01, 1.56, 0.11], "other_optical_frequencies_cm-1": [57, 131, 208, 311], "highest_polar_longitudinal_frequency_cm-1": 246}, "ground_state": {"method": "r²SCAN+rVV10", "program": "dft", "energy_above_hull_meV_per_atom": 48, "magnetic_order": "none"}, "notes_on_the_results": {"notes": ["The least direct gap is only 1.48 eV in r²SCAN, whose gaps are usually too narrow, so the electronic permittivity and the figures that follow from it may be too large. In our tests r²SCAN's ε∞ was 7% above measurement in GaAs, but 29% in Cu₂O, whose band edge has d states.", "Of the 1.71 that the ions add to the mean permittivity, 1.56 comes from the vibration at 213 cm⁻¹ (kinetic energy 53% Ga and 47% Se). The polar vibrations' mean frequency, weighted by what each adds and taken over inverse squares, is 215 cm⁻¹. That leaves out those under 213 cm⁻¹, which together add only 0.03.", "The lowest optical vibration's kinetic energy is 60% Hg, 21% Se and 19% Ga, and the highest one's 85% Ga and 15% Se.", "The lowest frequency is too near zero to tell whether the crystal would distort, since for such a vibration a real one under 20 cm⁻¹ can't be told from an imaginary one.", "The structure's symmetry forbids piezoelectricity.", "The remaining notes are on the crystal's structure and ground state.", "The crystal's relaxation began in space group C2/m with 5 atoms in the primitive cell, and ended within 0.03 Å of the higher symmetry of space group R-3m."]}, "run_times": {"this_property": ["r²SCAN+rVV10 finite-difference Γ-point phonons with their ground state (5 atoms, 192 k-points): 68 s on 16 vCPUs (AMD EPYC).", "r²SCAN DFPT permittivity and Born charges with their ground state (5 atoms, 192 k-points, 768-point k-mesh for the field's response in a reduced basis): 4.4 min on 16 vCPUs (AMD EPYC).", "Together these used 88 vCPU-minutes."]}}